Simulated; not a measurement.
{"material": "Nb on InAlP₂(001)", "family": "semiconductors under one contact", "design": {"semiconductor": "InAlP2", "face": "(001)", "contact": "Nb"}, "name": "Nb on InAlP₂(001)", "semiconductor": "InAlP2", "semiconductor_face": "(001)", "contact": "Nb", "contact_structure": "bcc", "contact_space_group": "Im-3m", "spin": "none, so any magnetic order is left out", "terminating_element": null, "segregated_element": null, "method": "Periodic cells of alternating semiconductor and contact, each with two interfaces and its own orientation of the contact, which takes the strain. The learned potential PET-MAD chose each cell's endings and arrangement. Our DFT code then relaxed all but the semiconductor's middle in r²SCAN (PAW, 480 eV). A barrier joins r²SCAN's Fermi level to the bulk's HSE06 band edges through the electrostatic potential in that middle, with spin–orbit coupling in the valence edge. It and the interface energy are means of the cell's two interfaces. The interface energy is against the bulk semiconductor and the strained contact, whose strain energy is the learned potential's, at the chemical potentials given, which are in the middle of any range that is left free, and against the pure element for any added atoms. That with no reservoir has each cell at the potentials that favour it least, of those that the two crystals allow with the difference between the two mixed elements held as given. A relaxation has settled once its forces are under 0.12 eV/Å and the next step promises under 0.03 eV, or once they are under 0.35 eV/Å and two steps have gained under 0.03 eV.", "check_against_measurements": {"summary": "The calculated electron barriers were compared with 84 published values, for cleanly laid metals and a few silicides on 16 semiconductors, and their difference between two semiconductors under one contact was 0.42 eV off (root mean square), or 0.38 eV without two partly finished cases. Diamond, SiC, GaN and ZnO were then set aside, as their barriers had been 0.6 to 1.2 eV off in separate checks of changing the contact, and on the other eleven it was 0.30 eV off, against 0.58 eV for predicting none, with barriers that were 0.16 eV too low on average, and nearly 0.4 eV on ZnS, ZnTe and CdTe. The difference between two contacts on one III–V crystal was worse than predicting none, and so was that between two nitrides or other such compounds on Si or Ge. On Ge, counting a later comparison, six of the seven contacts that were calculated under 0.35 eV measure 0.49 to 0.60. The ordered alloys, InAs, GaSb, AlSb, AlP, BP, BAs, BeTe, CdSe, the polar faces of CdS, compound contacts on any of these but Si and Ge, hole barriers, interface energies and the effect of changing the face are unchecked.", "properties": {"electron barrier": {"bar": "missed, with an error in a change of 0.42 eV, against a bar of 0.40 and 1.50 for predicting no change, once two partly finished cases are counted", "least_change_taken_as_resolved": "0.45 eV"}}, "failed": {"a barrier's change between two contacts on one III–V crystal": "an error in a change of 0.22 eV, against a bar of 0.40 and 0.17 for predicting no change", "a barrier's change between two nitrides or other such compounds on Si or Ge": "an error in a change of 0.36 eV, against a bar of 0.40 and 0.26 for predicting no change"}}, "notes": ["every interface is clean and at 0 K; the search lets the outer 3 to 4 Å of each crystal mix, which for a reactive metal can take up most or all of the contact, as that may be only 11 Å thick", "the search is short and can miss the lowest arrangement, and the barriers have no image lowering or band bending", "the k-mesh is shifted to leave out the zone's centre, so states at a band's very edge aren't sampled; a negative barrier means that the Fermi level lies in the band, and its size is rough", "VASP supplied the band edges' small steps from the k-mesh to the true extrema, and the spin–orbit shift", "the two mixed elements' chemical potentials differ as the energies of formation of InP and AlP do, or as nearly as the contact allows", "InAlP₂ is an ordered crystal, which stands for the alloy with equal parts"], "caution": "Some of these results are doubtful; see the notes after them.", "electron_barrier_eV": 1.13, "hole_barrier_eV": 1.11, "hse06_band_gap_eV": 2.23, "interface_energy_J_per_m2": -0.27, "interface_energy_with_no_reservoir_J_per_m2": -0.01, "values_are": "means over the cells", "cells_without_a_result": 0, "barrier_standard_error_eV": 0.11, "barrier_standard_error_is": "from the difference between a cell's two interfaces", "chemical_potentials_against_the_elements_eV": {"In": -0.36, "Al": -1.1, "P": -0.36, "Nb": 0.0}, "cells": [{"contact_face": "(110)", "contact_strains_percent": [-0.8, -6.5], "area_angstrom2": 64.4, "formula": "Al16In16Nb50P37", "electron_barrier_eV": 1.25, "hole_barrier_eV": 0.98, "interface_energy_J_per_m2": -0.43, "rough_electron_barriers_at_the_semiconductors_upper_and_lower_faces_from_the_field_in_its_middle_eV": [1.18, 1.31], "depth_of_the_deepest_atom_whose_bonding_differs_from_the_bulks_angstrom": 4.1, "k_mesh": [4, 4, 1], "largest_force_eV_per_angstrom": 0.092, "relaxation_settled": true, "thickest_mixed_layer_angstrom": 2.6, "contact_atoms": 50, "contact_atoms_over_3.6_angstrom_from_the_semiconductors": 19, "structure_from_the_learned_potential": {"lattice_angstrom": [[8.024, 0.0, 0.0], [0.0, 8.024, 0.0], [1.055, 3.54, 37.055]], "species": ["Nb", "Nb", "Nb", "Nb", "Nb", "Nb", "Nb", "Nb", "Nb", "P", "P", "P", "Nb", "Nb", "Nb", "Nb", "Nb", "Nb", "P", "Nb", "P", "In", "In", "In", "In", "P", "P", "P", "P", "Al", "Al", "Al", "Al", "P", "P", "P", "P", "In", "In", "In", "In", "P", "P", "P", "P", "Al", "Al", "Al", "Al", "P", "P", "P", "P", "In", "In", "In", "In", "P", "P", "P", "P", "Al", "Al", "Al", "Al", "P", "P", "P", "P", "In", "In", "In", "In", "P", "P", "Al", "Al", "Al", "P", "Al", "Nb", "P", "P", "Nb", "Nb", "Nb", "Nb", "Nb", "Nb", "P", "P", "P", "Nb", "Nb", "Nb", "Nb", "Nb", "Nb", "Nb", "Nb", "Nb", "Nb", "Nb", "Nb", "Nb", "Nb", "Nb", "Nb", "Nb", "Nb", "Nb", "Nb", "Nb", "Nb", "Nb", "Nb", "Nb", "Nb", "Nb"], "cartesian_positions_angstrom": [[5.258, 1.2, -15.328], [-0.026, 7.594, -15.164], [2.95, 5.592, -15.107], [0.26, 4.883, -15.11], [2.809, 2.987, -15.098], [0.091, 2.189, -15.103], [5.637, 3.88, -15.071], [2.636, 0.265, -15.066], [5.47, 6.572, -15.045], [1.423, 6.544, -13.322], [3.646, 1.818, -13.041], [7.38, 3.483, -12.999], [6.12, 1.279, -12.853], [6.997, 6.088, -12.739], [3.779, 7.139, -12.58], [1.805, 4.099, -12.568], [1.164, 1.009, -12.549], [4.892, 4.092, -12.46], [7.21, 0.088, -11.106], [0.901, 6.511, -10.685], [2.684, 0.072, -10.626], [3.228, 4.998, -10.259], [5.772, 2.297, -9.993], [6.161, 5.5, -9.936], [1.758, 2.443, -9.907], [7.82, 2.116, -8.334], [0.196, 6.009, -8.333], [3.868, 2.054, -8.294], [4.282, 5.943, -8.181], [7.951, 0.044, -7.08], [3.949, 0.026, -7.051], [0.045, 4.032, -6.982], [4.097, 3.972, -6.905], [5.966, 0.004, -5.727], [6.097, 4.009, -5.641], [1.944, -0.001, -5.739], [2.048, 4.012, -5.679], [6.018, 6.018, -4.14], [6.018, 2.006, -4.14], [2.006, 6.018, -4.14], [2.006, 2.006, -4.14], [0.0, 6.018, -2.588], [0.0, 2.006, -2.588], [4.012, 6.018, -2.588], [4.012, 2.006, -2.588], [0.0, 0.0, -1.294], [8.024, 4.012, -1.294], [4.012, 8.024, -1.294], [4.012, 4.012, -1.294], [6.018, 0.0, 0.0], [6.018, 4.012, 0.0], [2.006, 0.0, 0.0], [2.006, 4.012, 0.0], [6.018, 6.018, 1.552], [6.018, 2.006, 1.552], [2.006, 6.018, 1.552], [2.006, 2.006, 1.552], [0.0, 6.018, 3.104], [0.0, 2.006, 3.104], [4.012, 6.018, 3.104], [4.012, 2.006, 3.104], [0.0, 0.0, 4.398], [8.024, 4.012, 4.398], [4.012, 8.024, 4.398], [4.012, 4.012, 4.398], [5.988, -0.014, 5.705], [5.994, 4.131, 5.668], [2.046, -0.092, 5.754], [2.029, 3.949, 5.664], [5.693, 2.082, 7.12], [2.446, 1.963, 7.228], [5.546, 6.06, 7.338], [1.947, 5.868, 7.327], [0.038, 1.878, 8.275], [7.79, 5.871, 8.803], [7.107, 3.698, 9.6], [4.522, 2.65, 9.647], [4.191, 6.379, 9.731], [2.481, 4.594, 9.748], [7.889, -0.01, 9.869], [1.643, 2.313, 10.12], [2.408, 7.952, 10.138], [5.501, 0.52, 10.21], [0.692, 5.06, 11.482], [6.812, 2.194, 11.875], [3.935, 4.263, 11.841], [3.78, 1.208, 11.997], [6.274, 7.118, 12.083], [1.148, 0.058, 12.292], [6.416, 4.642, 12.554], [1.372, 2.737, 12.559], [3.718, 6.718, 12.709], [2.474, 4.822, 14.26], [5.223, 2.974, 14.341], [5.201, 0.317, 14.445], [7.9, 3.801, 14.428], [7.824, 6.458, 14.47], [7.843, 1.131, 14.456], [5.146, 5.629, 14.578], [2.599, 2.105, 14.593], [2.492, 7.492, 14.729], [6.51, 7.423, 16.956], [3.83, 6.536, 17.018], [1.166, 5.634, 16.921], [6.556, 2.079, 16.891], [3.902, 1.205, 16.996], [1.142, 0.314, 17.039], [6.533, 4.734, 16.966], [3.863, 3.868, 16.912], [1.204, 2.979, 16.941], [5.231, 0.294, 19.431], [2.536, 7.452, 19.488], [7.868, 6.558, 19.472], [5.169, 2.93, 19.459], [2.525, 2.097, 19.438], [7.882, 1.213, 19.479], [5.149, 5.636, 19.435], [2.489, 4.746, 19.459], [7.851, 3.875, 19.354]]}, "structure_relaxed_in_r2scan": {"lattice_angstrom": [[8.024, 0.0, 0.0], [0.0, 8.024, 0.0], [1.088, 3.542, 36.99]], "species": ["Nb", "Nb", "Nb", "Nb", "Nb", "Nb", "Nb", "Nb", "Nb", "P", "P", "P", "Nb", "Nb", "Nb", "Nb", "Nb", "Nb", "P", "Nb", "P", "In", "In", "In", "In", "P", "P", "P", "P", "Al", "Al", "Al", "Al", "P", "P", "P", "P", "In", "In", "In", "In", "P", "P", "P", "P", "Al", "Al", "Al", "Al", "P", "P", "P", "P", "In", "In", "In", "In", "P", "P", "P", "P", "Al", "Al", "Al", "Al", "P", "P", "P", "P", "In", "In", "In", "In", "P", "P", "Al", "Al", "Al", "P", "Al", "Nb", "P", "P", "Nb", "Nb", "Nb", "Nb", "Nb", "Nb", "P", "P", "P", "Nb", "Nb", "Nb", "Nb", "Nb", "Nb", "Nb", "Nb", "Nb", "Nb", "Nb", "Nb", "Nb", "Nb", "Nb", "Nb", "Nb", "Nb", "Nb", "Nb", "Nb", "Nb", "Nb", "Nb", "Nb", "Nb", "Nb"], "cartesian_positions_angstrom": [[5.252, 1.187, -15.352], [-0.015, 7.553, -15.189], [2.922, 5.623, -15.118], [0.245, 4.849, -15.108], [2.79, 3.0, -15.102], [0.067, 2.154, -15.102], [5.599, 3.866, -15.076], [2.625, 0.302, -15.074], [5.469, 6.553, -15.051], [1.415, 6.549, -13.324], [3.612, 1.824, -13.038], [7.373, 3.464, -12.981], [6.099, 1.24, -12.858], [6.994, 6.096, -12.742], [3.777, 7.173, -12.619], [1.768, 4.079, -12.567], [1.153, 1.023, -12.522], [4.881, 4.075, -12.456], [7.179, 0.081, -11.084], [0.876, 6.473, -10.692], [2.669, 0.07, -10.645], [3.259, 5.04, -10.298], [5.819, 2.31, -9.993], [6.171, 5.498, -9.931], [1.791, 2.471, -9.897], [7.851, 2.096, -8.333], [0.222, 5.997, -8.327], [3.897, 2.071, -8.308], [4.282, 5.952, -8.196], [7.957, 0.037, -7.072], [3.957, 0.035, -7.051], [0.058, 4.016, -6.977], [4.105, 3.981, -6.91], [5.969, 0.005, -5.724], [6.102, 4.012, -5.643], [1.949, -0.002, -5.736], [2.055, 4.014, -5.677], [6.018, 6.018, -4.14], [6.018, 2.006, -4.14], [2.006, 6.018, -4.14], [2.006, 2.006, -4.14], [0.0, 6.018, -2.588], [0.0, 2.006, -2.588], [4.012, 6.018, -2.588], [4.012, 2.006, -2.588], [0.0, 0.0, -1.294], [8.024, 4.012, -1.294], [4.012, 8.024, -1.294], [4.012, 4.012, -1.294], [6.018, 0.0, 0.0], [6.018, 4.012, 0.0], [2.006, 0.0, 0.0], [2.006, 4.012, 0.0], [6.018, 6.018, 1.552], [6.018, 2.006, 1.552], [2.006, 6.018, 1.552], [2.006, 2.006, 1.552], [0.0, 6.018, 3.104], [0.0, 2.006, 3.104], [4.012, 6.018, 3.104], [4.012, 2.006, 3.104], [0.0, 0.0, 4.398], [8.024, 4.012, 4.398], [4.012, 8.024, 4.398], [4.012, 4.012, 4.398], [5.986, 0.007, 5.714], [5.994, 4.151, 5.677], [2.049, -0.084, 5.766], [2.039, 3.944, 5.687], [5.704, 2.108, 7.126], [2.424, 1.959, 7.265], [5.538, 6.093, 7.344], [1.973, 5.867, 7.339], [0.028, 1.852, 8.33], [7.782, 5.852, 8.765], [7.072, 3.696, 9.592], [4.462, 2.637, 9.592], [4.218, 6.358, 9.739], [2.443, 4.619, 9.783], [7.889, -0.069, 9.892], [1.66, 2.286, 10.133], [2.427, 7.953, 10.121], [5.507, 0.532, 10.234], [0.67, 5.016, 11.506], [6.758, 2.185, 11.878], [3.889, 4.256, 11.855], [3.78, 1.199, 12.014], [6.279, 7.122, 12.114], [1.183, 0.04, 12.302], [6.371, 4.637, 12.506], [1.326, 2.726, 12.562], [3.717, 6.709, 12.744], [2.42, 4.806, 14.237], [5.2, 2.985, 14.34], [5.209, 0.311, 14.474], [7.843, 3.802, 14.43], [7.825, 6.464, 14.457], [7.841, 1.114, 14.427], [5.137, 5.625, 14.573], [2.58, 2.092, 14.571], [2.505, 7.506, 14.74], [6.52, 7.428, 16.953], [3.838, 6.542, 17.013], [1.134, 5.639, 16.9], [6.566, 2.067, 16.861], [3.919, 1.231, 16.969], [1.163, 0.293, 17.008], [6.502, 4.754, 16.948], [3.839, 3.863, 16.88], [1.177, 2.972, 16.905], [5.254, 0.296, 19.411], [2.542, 7.446, 19.436], [7.871, 6.556, 19.454], [5.185, 2.926, 19.422], [2.539, 2.1, 19.349], [7.912, 1.192, 19.439], [5.132, 5.639, 19.408], [2.468, 4.753, 19.407], [7.847, 3.885, 19.302]]}}, {"contact_face": "(110)", "contact_strains_percent": [3.9, 0.5], "area_angstrom2": 80.5, "formula": "Al20In20Nb53P47", "electron_barrier_eV": 1.06, "hole_barrier_eV": 1.17, "interface_energy_J_per_m2": -0.26, "rough_electron_barriers_at_the_semiconductors_upper_and_lower_faces_from_the_field_in_its_middle_eV": [0.73, 1.4], "depth_of_the_deepest_atom_whose_bonding_differs_from_the_bulks_angstrom": 4.1, "k_mesh": [6, 2, 1], "largest_force_eV_per_angstrom": 0.083, "relaxation_settled": true, "thickest_mixed_layer_angstrom": 2.6, "contact_atoms": 53, "contact_atoms_over_3.6_angstrom_from_the_semiconductors": 20, "structure_from_the_learned_potential": {"lattice_angstrom": [[4.012, 4.012, 0.0], [-12.035, 8.024, 0.0], [-4.378, 3.908, 35.672]], "species": ["Nb", "Nb", "Nb", "Nb", "Nb", "Nb", "Nb", "Nb", "Nb", "Nb", "P", "P", "P", "P", "P", "P", "Nb", "Nb", "Nb", "Nb", "Nb", "P", "Nb", "In", "In", "In", "In", "In", "P", "P", "P", "P", "P", "Al", "Al", "Al", "Al", "Al", "P", "P", "P", "P", "P", "In", "In", "In", "In", "In", "P", "P", "P", "P", "P", "Al", "Al", "Al", "Al", "Al", "P", "P", "P", "P", "P", "In", "In", "In", "In", "In", "P", "P", "P", "P", "P", "Al", "Al", "Al", "Al", "Al", "P", "P", "P", "P", "P", "In", "In", "In", "In", "In", "P", "P", "P", "P", "P", "Nb", "Al", "Nb", "Al", "Al", "Al", "Nb", "Nb", "Nb", "Nb", "Nb", "P", "Al", "P", "P", "P", "P", "Nb", "Nb", "Nb", "Nb", "Nb", "Nb", "Nb", "Nb", "Nb", "Nb", "Nb", "Nb", "Nb", "Nb", "Nb", "Nb", "Nb", "Nb", "Nb", "Nb", "Nb", "Nb", "Nb", "Nb", "Nb", "Nb", "Nb", "Nb", "Nb", "Nb"], "cartesian_positions_angstrom": [[-5.391, 4.563, -14.977], [-9.461, 10.527, -14.861], [-7.82, 6.156, -14.83], [0.133, 4.02, -14.822], [-4.706, 7.274, -14.811], [-0.758, 1.225, -14.687], [-10.248, 7.858, -14.612], [-2.104, 5.842, -14.626], [-3.031, 2.917, -14.6], [-6.968, 9.108, -14.419], [-3.131, 8.1, -13.2], [0.85, 2.159, -13.126], [-3.833, 5.2, -13.063], [-8.04, 11.262, -12.927], [-0.191, 5.581, -12.818], [-9.061, 6.493, -12.731], [-6.34, 6.473, -12.599], [-1.514, 3.502, -12.387], [1.8, 4.231, -12.221], [-8.979, 8.934, -12.177], [-5.182, 3.609, -11.963], [-6.416, 8.82, -11.76], [0.157, 1.17, -11.048], [-10.063, 6.831, -9.923], [-2.115, 5.748, -9.886], [-2.232, 2.445, -9.815], [2.222, 2.815, -9.735], [-6.023, 5.382, -9.782], [0.049, 1.953, -8.43], [-8.075, 6.04, -8.393], [-7.928, 10.094, -8.246], [-0.096, 6.008, -8.217], [-4.068, 5.973, -8.237], [0.021, 3.977, -7.035], [-4.086, 8.044, -7.037], [-7.977, 8.012, -7.038], [0.05, 0.026, -6.955], [-4.05, 4.003, -6.92], [-9.97, 8.039, -5.693], [-2.076, 8.03, -5.689], [-6.031, 8.027, -5.684], [2.019, 4.012, -5.7], [-1.984, 3.99, -5.697], [-6.018, 10.03, -4.14], [-2.006, 6.018, -4.14], [-6.018, 6.018, -4.14], [2.006, 2.006, -4.14], [-2.006, 2.006, -4.14], [-8.024, 6.018, -2.588], [0.0, 6.018, -2.588], [-4.012, 6.018, -2.588], [-8.024, 10.03, -2.588], [0.0, 2.006, -2.588], [-8.024, 8.024, -1.294], [-4.012, 4.012, -1.294], [-4.012, 8.024, -1.294], [0.0, 0.0, -1.294], [0.0, 4.012, -1.294], [-10.03, 8.024, 0.0], [-2.006, 8.024, 0.0], [-6.018, 8.024, 0.0], [2.006, 4.012, 0.0], [-2.006, 4.012, 0.0], [-6.018, 10.03, 1.552], [-2.006, 6.018, 1.552], [-6.018, 6.018, 1.552], [2.006, 2.006, 1.552], [-2.006, 2.006, 1.552], [-8.024, 6.018, 3.104], [0.0, 6.018, 3.104], [-4.012, 6.018, 3.104], [-8.024, 10.03, 3.104], [0.0, 2.006, 3.104], [-8.024, 8.024, 4.398], [-4.012, 4.012, 4.398], [-4.012, 8.024, 4.398], [0.0, 0.0, 4.398], [0.0, 4.012, 4.398], [-10.036, 8.113, 5.625], [-1.979, 7.978, 5.789], [-6.005, 7.992, 5.607], [2.0, 3.97, 5.779], [-2.032, 3.955, 5.734], [-5.985, 10.063, 7.022], [-5.9, 6.048, 7.244], [-9.965, 9.975, 7.422], [-2.041, 5.912, 7.382], [-1.945, 1.947, 7.42], [-8.119, 6.378, 8.718], [0.148, 0.706, 9.083], [-7.244, 9.608, 9.196], [-0.04, 5.298, 9.1], [-3.635, 6.516, 9.37], [-9.332, 8.346, 9.793], [-0.723, 3.029, 9.667], [-6.032, 7.476, 9.76], [2.667, 3.033, 10.115], [-7.203, 4.744, 10.181], [-3.93, 3.116, 10.613], [-2.137, 5.111, 11.119], [0.131, 1.213, 11.521], [-6.928, 9.974, 11.631], [-4.922, 5.623, 11.53], [0.814, 4.387, 11.635], [-4.876, 8.469, 11.987], [-7.492, 7.033, 11.948], [-1.87, 2.724, 11.946], [-9.74, 8.176, 12.278], [-1.943, 7.376, 12.019], [2.989, 3.19, 12.522], [-4.006, 3.064, 13.564], [-0.923, 4.155, 13.865], [-9.082, 6.258, 14.056], [-3.251, 5.987, 13.798], [-8.234, 9.074, 14.114], [-1.754, 1.267, 14.047], [-6.647, 4.814, 13.916], [-5.823, 7.509, 14.085], [1.336, 2.502, 14.15], [-11.382, 7.805, 14.259], [-4.924, 5.205, 16.183], [-1.714, 6.46, 16.08], [-7.361, 6.79, 16.381], [-4.114, 8.001, 16.269], [-9.764, 8.443, 16.452], [-6.559, 9.624, 16.408], [-0.276, 2.054, 16.392], [2.954, 3.233, 16.46], [-2.587, 3.689, 16.144], [0.576, 4.888, 16.298], [-6.569, 4.552, 18.567], [-3.41, 5.775, 18.52], [-8.923, 6.207, 18.662], [-5.76, 7.377, 18.623], [-11.458, 7.83, 18.578], [-8.093, 9.044, 18.597], [-1.854, 1.508, 18.69], [1.374, 2.696, 18.593], [-4.164, 3.052, 18.556], [-0.99, 4.312, 18.63]]}, "structure_relaxed_in_r2scan": {"lattice_angstrom": [[4.012, 4.012, 0.0], [-12.035, 8.024, 0.0], [-4.341, 3.794, 35.57]], "species": ["Nb", "Nb", "Nb", "Nb", "Nb", "Nb", "Nb", "Nb", "Nb", "Nb", "P", "P", "P", "P", "P", "P", "Nb", "Nb", "Nb", "Nb", "Nb", "P", "Nb", "In", "In", "In", "In", "In", "P", "P", "P", "P", "P", "Al", "Al", "Al", "Al", "Al", "P", "P", "P", "P", "P", "In", "In", "In", "In", "In", "P", "P", "P", "P", "P", "Al", "Al", "Al", "Al", "Al", "P", "P", "P", "P", "P", "In", "In", "In", "In", "In", "P", "P", "P", "P", "P", "Al", "Al", "Al", "Al", "Al", "P", "P", "P", "P", "P", "In", "In", "In", "In", "In", "P", "P", "P", "P", "P", "Nb", "Al", "Nb", "Al", "Al", "Al", "Nb", "Nb", "Nb", "Nb", "Nb", "P", "Al", "P", "P", "P", "P", "Nb", "Nb", "Nb", "Nb", "Nb", "Nb", "Nb", "Nb", "Nb", "Nb", "Nb", "Nb", "Nb", "Nb", "Nb", "Nb", "Nb", "Nb", "Nb", "Nb", "Nb", "Nb", "Nb", "Nb", "Nb", "Nb", "Nb", "Nb", "Nb", "Nb"], "cartesian_positions_angstrom": [[-5.463, 4.644, -14.957], [-9.542, 10.531, -14.815], [-7.924, 6.198, -14.866], [0.063, 4.04, -14.753], [-4.816, 7.343, -14.846], [-0.799, 1.266, -14.688], [-10.327, 7.87, -14.665], [-2.17, 5.917, -14.63], [-3.118, 2.951, -14.624], [-7.028, 9.163, -14.482], [-3.216, 8.1, -13.233], [0.74, 2.226, -13.009], [-3.829, 5.128, -13.086], [-8.071, 11.319, -12.934], [-0.25, 5.631, -12.8], [-9.157, 6.498, -12.755], [-6.558, 6.498, -12.588], [-1.684, 3.631, -12.354], [1.776, 4.339, -12.25], [-9.015, 8.924, -12.252], [-5.28, 3.645, -11.981], [-6.493, 8.833, -11.783], [0.181, 1.063, -11.005], [-10.091, 6.862, -9.857], [-2.1, 5.651, -9.893], [-2.161, 2.413, -9.792], [2.261, 2.715, -9.778], [-6.004, 5.417, -9.779], [0.063, 1.96, -8.401], [-8.07, 6.061, -8.4], [-7.938, 10.075, -8.201], [-0.08, 5.996, -8.247], [-4.044, 5.969, -8.241], [0.016, 3.979, -7.026], [-4.071, 8.045, -7.05], [-7.983, 8.003, -7.003], [0.036, 0.019, -6.935], [-4.049, 3.988, -6.938], [-9.986, 8.035, -5.676], [-2.068, 8.03, -5.69], [-6.013, 8.025, -5.682], [2.009, 4.013, -5.689], [-1.996, 3.993, -5.696], [-6.018, 10.03, -4.14], [-2.006, 6.018, -4.14], [-6.018, 6.018, -4.14], [2.006, 2.006, -4.14], [-2.006, 2.006, -4.14], [-8.024, 6.018, -2.588], [0.0, 6.018, -2.588], [-4.012, 6.018, -2.588], [-8.024, 10.03, -2.588], [0.0, 2.006, -2.588], [-8.024, 8.024, -1.294], [-4.012, 4.012, -1.294], [-4.012, 8.024, -1.294], [0.0, 0.0, -1.294], [0.0, 4.012, -1.294], [-10.03, 8.024, 0.0], [-2.006, 8.024, 0.0], [-6.018, 8.024, 0.0], [2.006, 4.012, 0.0], [-2.006, 4.012, 0.0], [-6.018, 10.03, 1.552], [-2.006, 6.018, 1.552], [-6.018, 6.018, 1.552], [2.006, 2.006, 1.552], [-2.006, 2.006, 1.552], [-8.024, 6.018, 3.104], [0.0, 6.018, 3.104], [-4.012, 6.018, 3.104], [-8.024, 10.03, 3.104], [0.0, 2.006, 3.104], [-8.024, 8.024, 4.398], [-4.012, 4.012, 4.398], [-4.012, 8.024, 4.398], [0.0, 0.0, 4.398], [0.0, 4.012, 4.398], [-10.031, 8.114, 5.626], [-1.977, 7.998, 5.818], [-6.0, 8.004, 5.588], [1.999, 3.942, 5.778], [-2.039, 3.971, 5.713], [-5.98, 10.06, 7.013], [-5.912, 6.102, 7.242], [-9.939, 9.936, 7.437], [-2.06, 5.906, 7.37], [-1.993, 1.947, 7.359], [-8.114, 6.319, 8.72], [0.134, 0.607, 9.127], [-7.254, 9.52, 9.152], [-0.096, 5.22, 9.055], [-3.754, 6.387, 9.3], [-9.305, 8.265, 9.865], [-0.804, 2.941, 9.575], [-6.062, 7.46, 9.867], [2.595, 2.991, 10.049], [-7.246, 4.629, 10.137], [-4.036, 3.04, 10.518], [-2.241, 5.003, 11.085], [0.013, 1.193, 11.538], [-6.97, 9.958, 11.588], [-4.996, 5.507, 11.516], [0.747, 4.326, 11.604], [-4.905, 8.505, 11.991], [-7.649, 6.959, 11.905], [-2.024, 2.633, 11.902], [-9.883, 8.156, 12.288], [-1.997, 7.271, 11.942], [2.9, 3.153, 12.476], [-4.076, 3.028, 13.534], [-0.996, 4.065, 13.808], [-9.163, 6.191, 14.027], [-3.326, 5.923, 13.727], [-8.325, 8.979, 14.054], [-1.85, 1.203, 14.005], [-6.74, 4.742, 13.828], [-5.926, 7.442, 14.016], [1.258, 2.43, 14.096], [-11.471, 7.712, 14.259], [-4.987, 5.162, 16.122], [-1.808, 6.403, 16.016], [-7.402, 6.683, 16.333], [-4.19, 7.942, 16.24], [-9.845, 8.354, 16.404], [-6.622, 9.51, 16.367], [-0.335, 2.015, 16.323], [2.878, 3.151, 16.422], [-2.671, 3.641, 16.076], [0.514, 4.852, 16.187], [-6.606, 4.465, 18.51], [-3.472, 5.717, 18.424], [-8.951, 6.121, 18.584], [-5.793, 7.297, 18.55], [-11.488, 7.761, 18.494], [-8.165, 8.956, 18.496], [-1.898, 1.493, 18.535], [1.329, 2.66, 18.475], [-4.241, 3.014, 18.444], [-1.049, 4.284, 18.457]]}}, {"contact_face": "(110)", "contact_strains_percent": [5.2, -0.8], "area_angstrom2": 48.3, "formula": "Al12In12Nb35P28", "electron_barrier_eV": 1.05, "hole_barrier_eV": 1.18, "interface_energy_J_per_m2": -0.16, "rough_electron_barriers_at_the_semiconductors_upper_and_lower_faces_from_the_field_in_its_middle_eV": [1.18, 0.93], "depth_of_the_deepest_atom_whose_bonding_differs_from_the_bulks_angstrom": 4.0, "k_mesh": [6, 4, 1], "largest_force_eV_per_angstrom": 0.083, "relaxation_settled": true, "thickest_mixed_layer_angstrom": 2.4, "contact_atoms": 35, "contact_atoms_over_3.6_angstrom_from_the_semiconductors": 14, "structure_from_the_learned_potential": {"lattice_angstrom": [[4.012, 4.012, 0.0], [-8.024, 4.012, 0.0], [-0.966, -0.526, 36.378]], "species": ["Nb", "Nb", "Nb", "Nb", "Nb", "Nb", "P", "Nb", "Nb", "Nb", "Nb", "Nb", "P", "P", "P", "Nb", "In", "In", "In", "P", "P", "P", "Al", "Al", "Al", "P", "P", "P", "In", "In", "In", "P", "P", "P", "Al", "Al", "Al", "P", "P", "P", "In", "In", "In", "P", "P", "P", "Al", "Al", "Al", "P", "P", "P", "In", "In", "In", "P", "P", "Al", "Al", "Al", "P", "Nb", "Nb", "Nb", "Nb", "Nb", "P", "P", "P", "Nb", "Nb", "Nb", "Nb", "Nb", "Nb", "Nb", "Nb", "Nb", "Nb", "Nb", "Nb", "Nb", "Nb", "Nb", "Nb", "Nb", "Nb"], "cartesian_positions_angstrom": [[-3.454, 2.988, -15.35], [-6.137, 4.442, -15.141], [-1.419, 5.048, -15.151], [1.265, 3.82, -15.088], [-0.717, 1.798, -15.078], [-4.078, 6.411, -14.997], [-3.341, 4.338, -13.37], [-1.69, 6.917, -12.897], [-3.132, 1.728, -12.797], [1.612, 2.222, -12.756], [-0.571, 0.559, -12.637], [-1.012, 3.648, -12.62], [-4.009, 6.249, -12.413], [1.179, 3.992, -11.104], [-6.602, 4.369, -11.038], [-4.027, 4.343, -10.975], [-1.409, 5.612, -10.24], [-1.834, 2.337, -10.017], [1.986, 2.284, -9.366], [-3.75, 5.97, -8.465], [-3.867, 2.042, -8.297], [-0.13, 2.016, -8.126], [-4.01, 4.053, -7.043], [-3.973, 7.952, -7.021], [-0.006, 4.064, -6.93], [-5.998, 4.011, -5.714], [2.038, 3.989, -5.702], [-2.031, 4.036, -5.685], [-2.006, 6.018, -4.14], [-6.018, 6.018, -4.14], [-2.006, 2.006, -4.14], [0.0, 6.018, -2.588], [-4.012, 6.018, -2.588], [0.0, 2.006, -2.588], [-4.012, 4.012, -1.294], [0.0, 0.0, -1.294], [0.0, 4.012, -1.294], [-6.018, 4.012, 0.0], [2.006, 4.012, 0.0], [-2.006, 4.012, 0.0], [-2.006, 6.018, 1.552], [-6.018, 6.018, 1.552], [-2.006, 2.006, 1.552], [0.0, 6.018, 3.104], [-4.012, 6.018, 3.104], [0.0, 2.006, 3.104], [-4.012, 4.012, 4.398], [0.0, 0.0, 4.398], [0.0, 4.012, 4.398], [-6.023, 4.03, 5.707], [2.019, 3.915, 5.749], [-2.009, 4.046, 5.636], [-2.044, 2.015, 7.112], [-2.334, 6.018, 7.238], [-5.656, 5.953, 7.445], [-4.13, 2.08, 8.689], [-0.222, 2.53, 8.951], [-7.086, 4.637, 9.779], [-3.628, 5.837, 9.771], [-2.338, 3.217, 9.914], [2.664, 3.604, 9.946], [0.367, 4.41, 10.509], [-5.016, 3.31, 10.749], [-0.903, 1.526, 11.598], [-5.567, 6.039, 11.884], [-2.288, 4.831, 12.032], [-3.297, 2.428, 12.275], [-7.049, 3.731, 12.44], [0.347, 3.31, 12.769], [-4.752, 4.039, 14.023], [2.63, 3.517, 14.261], [-1.895, 2.878, 14.321], [-2.85, 6.095, 14.391], [0.676, 1.441, 14.388], [-0.007, 4.984, 14.468], [-1.677, 1.13, 16.616], [-7.07, 3.766, 16.639], [-4.4, 2.528, 16.61], [0.318, 3.162, 16.701], [-5.085, 5.786, 16.584], [-2.377, 4.482, 16.642], [2.642, 3.503, 18.97], [-2.758, 6.163, 18.922], [-0.021, 4.793, 18.901], [0.645, 1.493, 18.979], [-4.751, 4.18, 18.869], [-2.033, 2.815, 18.944]]}, "structure_relaxed_in_r2scan": {"lattice_angstrom": [[4.012, 4.012, 0.0], [-8.024, 4.012, 0.0], [-0.863, -0.414, 36.227]], "species": ["Nb", "Nb", "Nb", "Nb", "Nb", "Nb", "P", "Nb", "Nb", "Nb", "Nb", "Nb", "P", "P", "P", "Nb", "In", "In", "In", "P", "P", "P", "Al", "Al", "Al", "P", "P", "P", "In", "In", "In", "P", "P", "P", "Al", "Al", "Al", "P", "P", "P", "In", "In", "In", "P", "P", "P", "Al", "Al", "Al", "P", "P", "P", "In", "In", "In", "P", "P", "Al", "Al", "Al", "P", "Nb", "Nb", "Nb", "Nb", "Nb", "P", "P", "P", "Nb", "Nb", "Nb", "Nb", "Nb", "Nb", "Nb", "Nb", "Nb", "Nb", "Nb", "Nb", "Nb", "Nb", "Nb", "Nb", "Nb", "Nb"], "cartesian_positions_angstrom": [[-3.428, 2.931, -15.292], [-6.118, 4.4, -15.097], [-1.43, 5.0, -15.096], [1.255, 3.734, -15.054], [-0.728, 1.73, -15.077], [-4.083, 6.37, -14.962], [-3.538, 4.243, -13.323], [-1.726, 6.801, -12.846], [-3.139, 1.647, -12.748], [1.551, 2.211, -12.76], [-0.585, 0.462, -12.632], [-1.072, 3.589, -12.628], [-4.054, 6.177, -12.311], [1.084, 3.908, -11.032], [-6.594, 4.289, -11.022], [-3.964, 4.222, -10.916], [-1.405, 5.466, -10.219], [-1.802, 2.241, -10.031], [2.009, 2.187, -9.362], [-3.735, 5.966, -8.428], [-3.866, 2.069, -8.315], [-0.127, 1.996, -8.127], [-4.017, 4.051, -7.018], [-3.987, 7.939, -7.007], [-0.002, 4.068, -6.958], [-6.008, 4.014, -5.704], [2.025, 3.993, -5.7], [-2.02, 4.034, -5.69], [-2.006, 6.018, -4.14], [-6.018, 6.018, -4.14], [-2.006, 2.006, -4.14], [0.0, 6.018, -2.588], [-4.012, 6.018, -2.588], [0.0, 2.006, -2.588], [-4.012, 4.012, -1.294], [0.0, 0.0, -1.294], [0.0, 4.012, -1.294], [-6.018, 4.012, 0.0], [2.006, 4.012, 0.0], [-2.006, 4.012, 0.0], [-2.006, 6.018, 1.552], [-6.018, 6.018, 1.552], [-2.006, 2.006, 1.552], [0.0, 6.018, 3.104], [-4.012, 6.018, 3.104], [0.0, 2.006, 3.104], [-4.012, 4.012, 4.398], [0.0, 0.0, 4.398], [0.0, 4.012, 4.398], [-6.033, 4.016, 5.69], [2.009, 3.922, 5.746], [-2.009, 4.062, 5.651], [-2.074, 2.017, 7.113], [-2.357, 6.032, 7.268], [-5.705, 5.951, 7.425], [-4.161, 2.171, 8.744], [-0.272, 2.536, 8.972], [-6.987, 4.654, 9.675], [-3.497, 5.858, 9.835], [-2.387, 3.271, 9.839], [2.742, 3.619, 9.88], [0.418, 4.413, 10.463], [-5.091, 3.271, 11.067], [-0.864, 1.576, 11.525], [-5.5, 6.112, 11.879], [-2.147, 4.729, 12.011], [-3.135, 2.464, 12.235], [-7.057, 4.002, 12.481], [0.38, 3.389, 12.707], [-4.611, 4.238, 14.008], [2.76, 3.651, 14.223], [-1.782, 2.972, 14.321], [-2.66, 6.283, 14.234], [0.782, 1.616, 14.405], [0.113, 5.09, 14.403], [-1.554, 1.237, 16.555], [-6.912, 3.863, 16.543], [-4.262, 2.597, 16.545], [0.441, 3.264, 16.664], [-4.926, 5.896, 16.51], [-2.268, 4.596, 16.575], [2.767, 3.561, 18.867], [-2.625, 6.225, 18.808], [0.096, 4.857, 18.819], [0.773, 1.554, 18.909], [-4.619, 4.244, 18.765], [-1.91, 2.879, 18.871]]}}, {"contact_face": "(211)", "contact_strains_percent": [4.6, -4.0], "area_angstrom2": 80.5, "formula": "Al19In20Nb56P47", "electron_barrier_eV": 1.14, "hole_barrier_eV": 1.09, "interface_energy_J_per_m2": -0.22, "rough_electron_barriers_at_the_semiconductors_upper_and_lower_faces_from_the_field_in_its_middle_eV": [0.88, 1.4], "k_mesh": [4, 4, 1], "largest_force_eV_per_angstrom": 0.083, "relaxation_settled": true, "thickest_mixed_layer_angstrom": 1.5, "contact_atoms": 56, "contact_atoms_over_3.6_angstrom_from_the_semiconductors": 27, "structure_from_the_learned_potential": {"lattice_angstrom": [[4.012, 8.024, 0.0], [-8.024, 4.012, 0.0], [2.362, -3.887, 36.444]], "species": ["Nb", "Nb", "Nb", "Nb", "Nb", "Nb", "Nb", "Nb", "Nb", "Nb", "Nb", "Nb", "P", "P", "Nb", "Nb", "Nb", "Nb", "Nb", "P", "P", "P", "P", "P", "In", "In", "In", "In", "In", "P", "P", "P", "P", "P", "Al", "Al", "Al", "Al", "Al", "P", "P", "P", "P", "P", "In", "In", "In", "In", "In", "P", "P", "P", "P", "P", "Al", "Al", "Al", "Al", "Al", "P", "P", "P", "P", "P", "In", "In", "In", "In", "In", "P", "P", "P", "P", "P", "Al", "Al", "Al", "Al", "Al", "P", "P", "P", "P", "P", "In", "In", "In", "In", "In", "P", "P", "P", "P", "P", "Al", "Al", "Al", "Al", "Nb", "P", "Nb", "Nb", "P", "P", "P", "P", "Nb", "Nb", "Nb", "Nb", "Nb", "Nb", "Nb", "Nb", "Nb", "Nb", "Nb", "Nb", "Nb", "Nb", "Nb", "Nb", "Nb", "Nb", "Nb", "Nb", "Nb", "Nb", "Nb", "Nb", "Nb", "Nb", "Nb", "Nb", "Nb", "Nb", "Nb", "Nb", "Nb", "Nb", "Nb", "Nb"], "cartesian_positions_angstrom": [[-0.222, 9.768, -15.686], [-1.462, 7.19, -15.634], [2.484, 5.135, -15.42], [1.175, 2.454, -15.407], [-2.869, 4.448, -15.42], [3.776, 7.812, -15.373], [-1.37, 2.538, -14.194], [-3.972, 7.206, -14.138], [1.306, 7.979, -14.088], [-2.586, 9.902, -14.04], [-5.398, 4.465, -14.034], [0.176, 5.169, -14.008], [-1.973, 6.04, -13.547], [-3.861, 2.377, -13.332], [2.937, 6.204, -12.688], [0.091, 0.897, -12.648], [-6.163, 7.478, -12.429], [-1.103, 8.062, -12.45], [-2.814, 4.33, -12.176], [-3.587, 8.434, -12.052], [-0.521, 3.416, -11.983], [-2.636, 11.073, -11.834], [-5.075, 5.338, -11.763], [1.612, 8.042, -11.533], [1.908, 5.671, -9.963], [-1.986, 6.171, -9.974], [-2.097, 2.233, -9.966], [-1.944, 9.525, -9.805], [-6.007, 6.571, -9.581], [-4.04, 9.97, -8.355], [-0.005, 5.997, -8.302], [-0.103, 2.004, -8.314], [-3.932, 6.093, -8.227], [-3.997, 2.022, -8.254], [-4.012, 11.997, -7.067], [0.058, 8.006, -7.004], [-0.047, 4.011, -6.985], [-4.034, 4.049, -6.997], [-3.99, 8.063, -6.932], [-6.042, 4.015, -5.714], [1.984, 4.011, -5.686], [2.044, 8.014, -5.698], [-2.036, 4.012, -5.681], [-1.954, 8.031, -5.683], [-2.006, 10.03, -4.14], [-6.018, 6.018, -4.14], [2.006, 6.018, -4.14], [-2.006, 2.006, -4.14], [-2.006, 6.018, -4.14], [0.0, 10.03, -2.588], [-4.012, 6.018, -2.588], [-4.012, 10.03, -2.588], [0.0, 2.006, -2.588], [0.0, 6.018, -2.588], [-4.012, 4.012, -1.294], [-4.012, 8.024, -1.294], [0.0, 0.0, -1.294], [0.0, 4.012, -1.294], [0.0, 8.024, -1.294], [-6.018, 4.012, 0.0], [2.006, 4.012, 0.0], [2.006, 8.024, 0.0], [-2.006, 4.012, 0.0], [-2.006, 8.024, 0.0], [-2.006, 10.03, 1.552], [-6.018, 6.018, 1.552], [2.006, 6.018, 1.552], [-2.006, 2.006, 1.552], [-2.006, 6.018, 1.552], [0.0, 10.03, 3.104], [-4.012, 6.018, 3.104], [-4.012, 10.03, 3.104], [0.0, 2.006, 3.104], [0.0, 6.018, 3.104], [-4.012, 4.012, 4.398], [-4.012, 8.024, 4.398], [0.0, 0.0, 4.398], [0.0, 4.012, 4.398], [0.0, 8.024, 4.398], [-6.008, 3.966, 5.632], [1.988, 4.102, 5.711], [2.007, 7.978, 5.746], [-2.0, 3.938, 5.719], [-2.009, 8.085, 5.683], [-6.171, 6.013, 7.054], [-2.014, 6.03, 7.136], [-1.985, 10.092, 7.292], [-1.967, 1.937, 7.344], [1.906, 6.025, 7.442], [-4.14, 5.755, 8.639], [-3.972, 9.862, 8.82], [-3.982, 2.043, 8.923], [-0.239, 6.159, 8.907], [0.124, 1.941, 8.87], [3.873, 7.91, 9.957], [-0.724, 8.181, 10.13], [-3.468, 4.001, 10.182], [-2.954, 6.707, 10.417], [-5.936, 5.801, 10.598], [1.73, 4.385, 10.744], [-0.634, 5.231, 11.289], [-3.643, 9.461, 11.338], [-1.73, 2.912, 11.753], [-6.428, 3.669, 11.81], [0.567, 7.578, 12.103], [-4.609, 7.099, 12.175], [-4.389, 2.257, 12.546], [-0.748, 0.522, 12.576], [-3.182, 5.029, 12.708], [-1.936, 7.735, 12.753], [0.737, 3.165, 12.781], [2.107, 5.752, 12.844], [-5.727, 5.169, 13.862], [-3.026, 10.54, 14.051], [-0.356, 5.919, 14.154], [-1.71, 3.215, 14.256], [0.953, 8.566, 14.333], [-4.341, 7.949, 14.368], [-2.787, 5.982, 15.519], [1.195, 4.012, 15.541], [-4.16, 3.33, 15.382], [-0.101, 1.317, 15.411], [-1.462, 8.709, 15.524], [2.584, 6.716, 15.554], [-1.237, 4.164, 16.921], [-5.226, 6.118, 16.821], [-2.556, 1.517, 16.95], [-6.539, 3.502, 16.786], [0.1, 6.843, 16.899], [-3.856, 8.869, 16.936], [0.367, 2.233, 18.197], [-3.688, 4.277, 18.245], [3.041, 7.642, 18.218], [-0.986, 9.652, 18.266], [1.668, 4.918, 18.17], [-2.326, 6.952, 18.275], [-6.066, 4.413, 19.644], [-2.098, 2.394, 19.635], [-3.405, 9.777, 19.546], [0.552, 7.786, 19.62], [-4.726, 7.061, 19.596], [-0.803, 5.104, 19.616]]}, "structure_relaxed_in_r2scan": {"lattice_angstrom": [[4.012, 8.024, 0.0], [-8.024, 4.012, 0.0], [2.323, -3.906, 36.418]], "species": ["Nb", "Nb", "Nb", "Nb", "Nb", "Nb", "Nb", "Nb", "Nb", "Nb", "Nb", "Nb", "P", "P", "Nb", "Nb", "Nb", "Nb", "Nb", "P", "P", "P", "P", "P", "In", "In", "In", "In", "In", "P", "P", "P", "P", "P", "Al", "Al", "Al", "Al", "Al", "P", "P", "P", "P", "P", "In", "In", "In", "In", "In", "P", "P", "P", "P", "P", "Al", "Al", "Al", "Al", "Al", "P", "P", "P", "P", "P", "In", "In", "In", "In", "In", "P", "P", "P", "P", "P", "Al", "Al", "Al", "Al", "Al", "P", "P", "P", "P", "P", "In", "In", "In", "In", "In", "P", "P", "P", "P", "P", "Al", "Al", "Al", "Al", "Nb", "P", "Nb", "Nb", "P", "P", "P", "P", "Nb", "Nb", "Nb", "Nb", "Nb", "Nb", "Nb", "Nb", "Nb", "Nb", "Nb", "Nb", "Nb", "Nb", "Nb", "Nb", "Nb", "Nb", "Nb", "Nb", "Nb", "Nb", "Nb", "Nb", "Nb", "Nb", "Nb", "Nb", "Nb", "Nb", "Nb", "Nb", "Nb", "Nb", "Nb", "Nb"], "cartesian_positions_angstrom": [[-0.227, 9.777, -15.681], [-1.461, 7.19, -15.606], [2.452, 5.128, -15.468], [1.164, 2.45, -15.487], [-2.868, 4.42, -15.392], [3.772, 7.789, -15.457], [-1.324, 2.491, -14.227], [-3.959, 7.267, -14.141], [1.327, 8.013, -14.127], [-2.614, 9.96, -14.163], [-5.36, 4.522, -14.141], [0.16, 5.163, -13.936], [-1.946, 6.149, -13.453], [-3.816, 2.436, -13.36], [2.848, 6.19, -12.774], [0.206, 0.787, -12.631], [-6.154, 7.459, -12.414], [-1.092, 8.281, -12.51], [-2.774, 4.35, -12.198], [-3.598, 8.504, -12.056], [-0.521, 3.34, -12.043], [-2.695, 10.77, -11.838], [-5.078, 5.322, -11.822], [1.792, 8.161, -11.599], [1.898, 5.683, -10.021], [-2.011, 6.07, -9.944], [-2.088, 2.299, -9.935], [-1.934, 9.35, -9.682], [-6.002, 6.585, -9.595], [-4.067, 9.95, -8.367], [0.002, 5.999, -8.324], [-0.084, 1.996, -8.322], [-3.958, 6.088, -8.207], [-3.98, 2.027, -8.234], [-4.01, 11.981, -7.071], [0.07, 7.998, -6.994], [-0.04, 4.008, -6.993], [-4.049, 4.052, -6.973], [-4.011, 8.059, -6.922], [-6.054, 4.012, -5.704], [1.973, 4.01, -5.677], [2.052, 8.011, -5.694], [-2.032, 4.015, -5.683], [-1.96, 8.032, -5.688], [-2.006, 10.03, -4.14], [-6.018, 6.018, -4.14], [2.006, 6.018, -4.14], [-2.006, 2.006, -4.14], [-2.006, 6.018, -4.14], [0.0, 10.03, -2.588], [-4.012, 6.018, -2.588], [-4.012, 10.03, -2.588], [0.0, 2.006, -2.588], [0.0, 6.018, -2.588], [-4.012, 4.012, -1.294], [-4.012, 8.024, -1.294], [0.0, 0.0, -1.294], [0.0, 4.012, -1.294], [0.0, 8.024, -1.294], [-6.018, 4.012, 0.0], [2.006, 4.012, 0.0], [2.006, 8.024, 0.0], [-2.006, 4.012, 0.0], [-2.006, 8.024, 0.0], [-2.006, 10.03, 1.552], [-6.018, 6.018, 1.552], [2.006, 6.018, 1.552], [-2.006, 2.006, 1.552], [-2.006, 6.018, 1.552], [0.0, 10.03, 3.104], [-4.012, 6.018, 3.104], [-4.012, 10.03, 3.104], [0.0, 2.006, 3.104], [0.0, 6.018, 3.104], [-4.012, 4.012, 4.398], [-4.012, 8.024, 4.398], [0.0, 0.0, 4.398], [0.0, 4.012, 4.398], [0.0, 8.024, 4.398], [-6.009, 3.979, 5.639], [1.99, 4.097, 5.714], [2.009, 7.977, 5.747], [-2.002, 3.954, 5.715], [-2.008, 8.093, 5.688], [-6.149, 6.015, 7.08], [-2.039, 6.037, 7.134], [-1.971, 10.101, 7.293], [-1.977, 1.948, 7.316], [1.9, 6.02, 7.433], [-4.121, 5.762, 8.658], [-3.968, 9.897, 8.822], [-3.977, 2.038, 8.913], [-0.242, 6.152, 8.889], [0.108, 1.937, 8.863], [3.755, 7.931, 9.961], [-0.665, 8.169, 10.123], [-3.557, 4.002, 10.19], [-2.971, 6.717, 10.424], [-5.998, 5.835, 10.644], [1.688, 4.414, 10.764], [-0.652, 5.247, 11.316], [-3.638, 9.559, 11.369], [-1.777, 2.937, 11.776], [-6.434, 3.718, 11.849], [0.534, 7.568, 12.1], [-4.633, 7.156, 12.169], [-4.45, 2.352, 12.607], [-0.743, 0.562, 12.613], [-3.199, 5.068, 12.708], [-1.956, 7.792, 12.721], [0.687, 3.206, 12.815], [2.117, 5.788, 12.867], [-5.732, 5.246, 13.905], [-3.018, 10.599, 14.095], [-0.358, 5.988, 14.173], [-1.707, 3.276, 14.276], [0.956, 8.627, 14.317], [-4.348, 7.981, 14.351], [-2.796, 6.039, 15.514], [1.207, 4.065, 15.573], [-4.147, 3.391, 15.423], [-0.109, 1.386, 15.451], [-1.451, 8.754, 15.529], [2.58, 6.779, 15.535], [-1.259, 4.172, 16.918], [-5.243, 6.145, 16.853], [-2.57, 1.535, 16.927], [-6.564, 3.527, 16.801], [0.094, 6.858, 16.865], [-3.891, 8.887, 16.887], [0.339, 2.259, 18.191], [-3.71, 4.3, 18.234], [3.02, 7.666, 18.197], [-1.004, 9.656, 18.213], [1.652, 4.938, 18.172], [-2.373, 6.956, 18.226], [-6.116, 4.401, 19.606], [-2.126, 2.401, 19.608], [-3.444, 9.761, 19.512], [0.525, 7.786, 19.536], [-4.772, 7.069, 19.546], [-0.83, 5.094, 19.546]]}}], "notes_on_the_results": {"notes": ["in cells 1, 2, 3 and 4 the two interfaces together are rich in the semiconductor's anions, as the search could choose among a face's endings and add atoms; a real contact with fewer to draw on could have another barrier", "in all of its cells the two crystals have mixed, so the interface isn't abrupt: the barrier there is that of the mixed layer found, and not of the contact's own crystal and face, and the interface energy includes the heat of that reaction, as far as this thin cell and short search let it go", "the search could add or remove atoms at the chemical potentials given, as if from a reservoir, and the interface energy includes what that gained; had the two crystals been their only source, with pure elements left over or the alloy's proportions shifted, the same cells would give −0.01 J/m², or less if those elements reacted in turn", "along (001) this ordered alloy is a stack of pure planes, and the search tried only three of each face's four endings, so which parent compound's layer meets the contact, and a surplus of up to a plane, may come from that limit or from only a slight preference"]}, "run_times": ["structure search with the learned potential PET-MAD, 7 runs (87 to 169 atoms): 341 to 790 s each on 16 vCPUs (AMD EPYC, Intel Xeon).", "r²SCAN relaxation in our DFT code, 4 runs (87 to 142 atoms): 108 to 420 s each on 16 vCPUs (AMD EPYC).", "r²SCAN single point in our DFT code (119 atoms): 427 s on 16 vCPUs (AMD EPYC).", "r²SCAN single point in our DFT code, 3 runs (87 to 142 atoms): 82 to 179 s each on 16 vCPUs (AMD EPYC)."]}